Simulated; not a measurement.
{"formula": "BaC2O2N2", "space_group": "R-3c", "property": "surface energy and band edges", "of": {"face": "(1 0 -1 7)", "termination": "O, with O (out of BaCON2) at 0.34 Å, BaCN2 (out of BaCON2) at 0.85 Å, C at 1.07 Å and ON at 1.44 Å beneath it as cut"}, "method": {"name": "r²SCAN on a slab", "program": "dft"}, "notes": ["The cut isn't flat, but goes round some atoms.", "The cut breaks 10.0 Ba–O (2.68 to 2.87 Å) and 2.9 Ba–N (2.98 Å) bonds per nm², for the two new faces together.", "The slab is bare and stoichiometric. A learned potential (PET-OMat) chose its cut and starting positions, from which r²SCAN relaxed it.", "The remaining notes are on the crystal's structure and ground state.", "The gap in r²SCAN is typically 20 to 30% too narrow, by our tests."], "caution": "Some of these results are doubtful; see the notes after them.", "structure": {"cell": {"a": 7.101, "c": 40.674}, "sites": [["Ba", "6a", 0, 0, 0.25], ["Ba", "12c", 0, 0, 0.1498], ["C", "36f", 0.038, 0.2023, 0.4621], ["O", "36f", 0.0068, 0.2685, 0.703], ["N", "36f", 0.0391, 0.2107, 0.5385]], "relaxed_in": "r²SCAN", "starting_structure": "a calculated one from the Materials Project", "slab": {"atoms": 126, "thickness_A": 12.7, "surface_cell": {"a": 7.1, "b": 20.06, "gamma": 100.2}}}, "values": {"surface_energy_J_per_m2": null, "ionisation_energy_eV": null, "electron_affinity_eV": null}, "ground_state": {"method": "r²SCAN", "program": "dft", "energy_above_hull_meV_per_atom": 0, "magnetic_order": "none"}, "notes_on_the_results": {"notes": ["More than 3.5 Å below the face, neighbouring atoms move 0.8 Å against each other as the slab relaxes, so it may no longer be a piece of this crystal. So its figures are unreliable, and none is given as a value.", "The remaining notes are on the crystal's structure and ground state.", "An estimate puts this formula's other structure higher. It rests on a stored DFT result in the DFT code's r²SCAN+rVV10, shifted by a fit to the scale of the DFT code's r²SCAN. Only the shift depends on a structure that a learned potential relaxed."], "on_the_method": {"known_error": "None applies, since it gives no value."}}, "run_times": {"this_property": ["The learned potential PET-OMat, first guess at the structure, which DFT may not use (42 atoms): 11 s on 4 vCPUs (AMD EPYC).", "The learned potential PET-OMat, screening and relaxations of candidate slabs, 4 runs: from 4.5 min (at most 128 atoms, 1 face) to 16 min (at most 200 atoms, 5 faces) on 16 vCPUs, summing to 38 min.", "r²SCAN relaxation in a fixed cell, 4 runs (cell with vacuum): from 69 s (42 atoms, 9 k-points, 14 steps) to 2.2 min (252 atoms, 3 k-points, 7 steps) on 16 vCPUs (AMD EPYC), summing to 7.1 min.", "r²SCAN single point, 5 runs (cell with vacuum): from 16 s (42 atoms, 9 k-points) to 85 s (252 atoms, 3 k-points) on 16 vCPUs (AMD EPYC), summing to 3.8 min.", "r²SCAN single point, 3 runs (42 atoms): from 24 s (18 k-points) to 36 s (24 k-points) on 4 vCPUs (AMD EPYC), summing to 88 s.", "r²SCAN single point with band energies (252 atoms, 3 k-points, bands at 10 k-points, cell with vacuum): 5.5 min on 16 vCPUs (AMD EPYC).", "r²SCAN single point with band energies (42 atoms, 16 k-points, bands at 1 k-point): 17 s on 4 vCPUs (AMD EPYC).", "HSE06 single point with band energies (42 atoms, 16 k-points, bands at 1 k-point): 39 s on 16 vCPUs (Intel Xeon).", "HSE06 single point (168 atoms, 2 k-points, cell with vacuum): 3.1 min on 16 vCPUs (AMD EPYC).", "Together these used 16 vCPU-hours.", "These runs were for 3 cuts of its faces together."]}}